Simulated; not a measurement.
{"formula": "Ti6MoAl5", "space_group": "Cmmm", "property": "magnetic ground state among collinear orders", "method": {"name": "r²SCAN", "program": "dft", "known_error": "On metals with no moment on V to Ni or in an f shell in our tests, it told rightly whether a magnet has a net moment or is an antiferromagnet in 4 of 7, gave moments to 7 of 18 that have no magnetic order, and made weak magnets' moments several times too large. Its competing phases and elements may have used any of our builds. Put on one zero, their energies agreed within 0.13 meV per atom in nine of ten, but about one magnetic run in fifty ended in another state."}, "notes": ["The moments are spins alone, and a site's is that within a sphere whose radius is about 0.4 of its atom's shortest bond.", "A label such as Ti1 counts that element's sites, in the structure's order.", "The polarisation is averaged over about 0.1 eV."], "caution": "Some of these results are doubtful; see the notes after them.", "values": {"magnetic_order": "ferromagnetic", "kind_of_order_is_decided_in_this_method": false, "net_moment_μB_per_formula_unit": 1.6, "magnetisation_T": 0.097, "site_moments_μB": {"Ti1": 0.15, "Ti2": 0.24, "Mo": -0.04}, "spin_polarisation_at_fermi_level_percent": 4, "list_of_orders": [{"order": "parallel spins", "energy_meV_per_magnetic_atom": 0}, {"order": "spins opposed in all of the Ti2–Ti2 pairs at 3.04 Å (0.2 μB on only 2/3 of the Ti)", "energy_meV_per_magnetic_atom": 1.2}, {"order": "no moments", "energy_meV_per_magnetic_atom": 1.9}]}, "structure": {"cell": {"a": 4.522, "b": 13.554, "c": 6.247}, "sites": [["Ti", "4k", 0, 0, 0.2549], ["Ti", "8n", 0, 0.3331, 0.2436], ["Mo", "2b", 0.5, 0, 0], ["Al", "2c", 0.5, 0, 0.5], ["Al", "4i", 0, 0.1586, 0], ["Al", "4j", 0, 0.1689, 0.5]], "relaxed_in": "r²SCAN", "starting_structure": "a calculated one from the Alexandria database"}, "ground_state": {"method": "r²SCAN", "program": "dft", "energy_above_hull_meV_per_atom": 66}, "notes_on_the_results": {"notes": ["By their coarse meshes of k-points, the list's energies can be several meV off.", "The magnetic order is undecided, since the lowest states are too close to rank with confidence. One of them has opposed spins and no net moment, and the values are for another. DFT often gives a metal weak moments that the real one lacks, so this one's may not be real.", "No state is clearly lower than this one, of those found from 34 collinear starts. The list's distances and energies, per Ti, are from rougher runs with fewer k-points, on the structure relaxed from parallel spins. With the full k-points, and relaxed only where that promised a gain, the best other state, which has no moments, lies 1.5 meV per Ti higher. An order that turns over less often, as with two layers up and two down, or unevenly, as with one spin in four, lies closer to parallel spins, at +0.9 meV per Ti with the full k-points, but isn't counted as the best other state. One rougher run, whose opposed spins are slight within the atomic spheres, ended level with parallel spins, and isn't counted among the other states."]}}